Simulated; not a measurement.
{"material": "amorphous Zr₂Al₂O₇", "defect": "Sn in place of Al", "method": "These results are calculated by density functional theory, in the hybrid HSE06 unless a key names another functional. The film is modelled by 6 periodic cells, with no surface, which were chosen from 8 for a low energy and a wide gap. First the learned potential PET-MAD-S 1.6 quenched them from the melt at about 60 K/ps, with springs to keep hot anions from pairing. r²SCAN then aged each by keeping whichever of over 100 local disturbances lowered it, and r²SCAN+rVV10 relaxed it to zero stress. Plain r²SCAN then relaxed its atoms once more. Each site is a random Al atom of a cell. The film only relaxes about the defect, and isn't melted or annealed with it, so an impurity that was there during growth may be bonded otherwise. Our plane-wave PAW DFT code relaxed each charge at fixed volume and spin, first in r²SCAN (500 eV) from distorted starts and from the neighbouring charges' structures, and then in HSE06 (450 eV) from the best of those, at Γ. Spin–orbit coupling and zero-point motion are left out. Charged cells have Kumagai and Oba's correction, and vertical levels that of Gake et al., both in our own code, with the film's dielectric constants from perturbation theory in r²SCAN, at Γ in one to three of its cells.", "known_error": "In our tests, mostly on vacancies, H and main-group guests in oxides and nitrides, a site's thermodynamic level in HSE06 moved by 0.05 eV in VASP at the same structures (root mean square), by 0.2 in a cell four times as large, and by 0.2 with 60% more starts, which moved a mean of six sites by 0.1. Most hardly moved, and a few by 1 eV or more. Those starts moved HSE06's vertical levels by 0.4 eV, and formation energies in both HSE06 and r²SCAN by 0.2, apart from two sites in Si₃N₄. Where we compared them, HSE06's gaps of such cells lay from about 1.5 eV under measured ones (SiO₂ and AlN) to about 1 over (Nb₂O₅), so whether a level near an edge is in a real film's gap isn't settled.", "check_against_measurements": "In HSE06, eleven vertical levels in amorphous oxides were 0.9 eV from measured absorption, photoemission and detrapping energies (root mean square), which misses our bar of 0.6, though an absorption also has the attraction that these leave out. The error in a change was 1.2 eV, against 2.1 for predicting none. HSE06's thermodynamic levels in two silicate glasses failed against redox potentials in melts: under 80% of pairs were in order, and changes were worse than predicting none. A melt compensates each charge and these cells don't, and the errors follow the defect's charge, by about 1 eV for each unit.", "definitions": "A level is the Fermi level at which two relaxed charges are equal in energy, whatever barrier lies between them. A vertical level keeps the atoms of its first charge, and has no attraction between electron and hole. Each method's edges are its own highest filled and lowest empty levels of the same cell with nothing added. They can be tail states, and they and the film's own traps can lie on the miscoordinated atoms that a fast quench leaves. U is the level at which a charge gains an electron less that at which it loses one. It is given only at sites where every carrier is on or beside the defect, and the spin on the Sn changes in both steps with no bond between anions made or broken, so its mean needn't be the difference of the mean levels. A carrier counts as spread if under about half of it lies in a sphere of 15 atoms' volume. So small a cell can't hold a shallow, hydrogen-like state. A state with no unpaired electron is spin-restricted. Each method has its own state of each charge, which is the lowest that it found, except that one with a spread carrier has to be 0.7 eV lower to count, and one with a carrier trapped elsewhere 0.5 eV. Charges that weren't tried can be lower, as the film itself can trap further carriers. A bond is any contact within 0.45 Å of the covalent radii's sum that no third atom bridges at over 80°. Formation energies have the Fermi level at the method's own valence edge, and exchange atoms with grey Sn and fcc Al. They leave out what the glass itself gained, where undoing the defect shows a gain. If the Sn held all the change, its formal valence would be the charge plus 3. An atom's spin or share is that in its Voronoi cell.", "charges_tried": ["+1", "0", "−1"], "site": "5 of 6", "place_angstrom": [8.77, 4.85, 7.53], "bonds_of_the_Al_that_was_there_in_r2scan": "O at 1.74, O at 1.76, O at 1.77, O at 1.81 Å", "the_host_cells_atoms_by_number_of_bonds_in_r2scan": {"Al": {"4": 6, "5": 8, "6": 6}, "O": {"2": 1, "3": 45, "4": 22, "5": 2}, "Zr": {"5": 1, "6": 5, "7": 12, "8": 2}}, "structure_before_relaxing_made_from_the_r2scan_host": {"lattice_angstrom": [[10.869, -0.009, 0.049], [-0.009, 10.993, -0.006], [0.049, -0.006, 10.431]], "positions_angstrom": {"Al1": [4.54, 2.2, 2.85], "Al2": [7.23, 6.58, 1.4], "Al3": [7.01, 7.08, 8.87], "Al4": [2.07, 6.8, 0.19], "Al5": [7.71, 7.57, 6.02], "Al6": [2.4, 2.73, 5.15], "Al7": [10.61, 6.17, 1.85], "Al8": [3.78, 3.19, 8.09], "Al9": [0.81, 1.35, 6.95], "Al10": [2.2, 9.69, 9.17], "Al11": [6.32, 4.21, 2.94], "Al12": [1.89, 7.08, 7.37], "Al13": [0.9, 4.27, 7.18], "Al14": [6.48, 4.08, 9.86], "Al15": [10.73, 0.27, 9.33], "Al16": [2.63, 1.6, 0.32], "Al17": [9.0, 5.16, 4.29], "Al18": [6.86, 0.26, 3.56], "Al19": [4.09, 6.06, 8.89], "O20": [10.3, 10.08, 3.22], "O21": [1.22, 5.75, 6.29], "O22": [7.69, 0.36, 1.95], "O23": [5.91, 7.18, 5.48], "O24": [10.47, 1.78, 8.33], "O25": [1.42, 1.98, 3.73], "O26": [4.53, 3.98, 2.56], "O27": [4.63, 10.39, 7.67], "O28": [9.18, 8.86, 5.87], "O29": [0.25, 7.78, 7.9], "O30": [10.21, 2.39, 2.43], "O31": [8.55, 1.32, 4.14], "O32": [1.42, 8.1, 5.55], "O33": [4.32, 8.1, 2.23], "O34": [5.29, 10.44, 3.0], "O35": [7.63, 3.9, 8.44], "O36": [5.32, 7.36, 8.68], "O37": [1.88, 6.07, 2.02], "O38": [0.51, 9.73, 10.02], "O39": [10.82, 4.63, 1.04], "O40": [3.54, 6.63, 4.18], "O41": [6.42, 0.64, 5.35], "O42": [9.19, 2.91, 10.43], "O43": [3.74, 6.48, 6.97], "O44": [0.26, 7.19, 0.34], "O45": [8.87, 6.48, 2.0], "O46": [2.47, 8.55, 0.35], "O47": [7.41, 9.53, 4.18], "O48": [6.85, 8.86, 7.02], "O49": [2.08, 10.28, 2.38], "O50": [0.95, 1.31, 10.34], "O51": [6.52, 2.17, 9.91], "O52": [3.2, 10.86, 10.04], "O53": [3.78, 2.18, 9.52], "O54": [10.35, 4.6, 8.26], "O55": [3.42, 3.81, 6.41], "O56": [3.84, 1.22, 1.6], "O57": [3.95, 1.98, 4.45], "O58": [6.32, 2.14, 3.16], "O59": [8.75, 4.31, 5.85], "O60": [2.49, 1.23, 6.31], "O61": [0.74, 2.95, 6.05], "O62": [5.01, 1.94, 7.36], "O63": [8.09, 3.92, 3.42], "O64": [10.67, 5.2, 3.64], "O65": [2.02, 3.2, 0.94], "O66": [2.32, 4.39, 4.16], "O67": [6.96, 5.92, 10.2], "O68": [0.12, 7.64, 2.97], "O69": [9.61, 9.98, 8.11], "O70": [7.2, 0.06, 8.56], "O71": [9.12, 0.4, 10.19], "O72": [4.91, 4.48, 8.81], "O73": [3.83, 6.16, 0.27], "O74": [8.26, 1.65, 6.8], "O75": [1.89, 3.52, 8.45], "O76": [9.44, 9.06, 1.13], "O77": [2.25, 6.23, 8.94], "O78": [1.17, 10.76, 7.96], "O79": [8.04, 6.51, 7.5], "O80": [5.61, 10.26, 0.19], "O81": [6.89, 3.91, 1.23], "O82": [6.0, 4.2, 4.88], "O83": [10.73, 0.31, 5.83], "O84": [6.07, 6.02, 2.65], "O85": [2.76, 8.61, 7.89], "O86": [4.41, 9.47, 5.24], "O87": [7.09, 8.33, 1.95], "O88": [8.47, 6.82, 4.56], "O89": [7.97, 8.31, 9.63], "Zr90": [5.14, 0.71, 9.17], "Zr91": [10.55, 0.92, 3.88], "Zr92": [4.37, 0.57, 5.95], "Zr93": [3.9, 10.02, 1.46], "Zr94": [7.96, 10.5, 6.7], "Zr95": [8.28, 1.89, 8.83], "Zr96": [4.37, 5.26, 5.45], "Zr97": [0.68, 9.19, 1.63], "Zr98": [0.15, 9.37, 6.51], "Zr99": [9.99, 8.29, 9.5], "Zr100": [1.05, 3.66, 2.59], "Zr101": [7.61, 10.09, 0.36], "Zr102": [0.35, 3.29, 9.92], "Zr103": [8.88, 8.44, 3.13], "Zr104": [4.71, 8.46, 6.99], "Zr105": [7.42, 2.65, 5.23], "Zr106": [8.27, 2.4, 1.75], "Zr107": [3.98, 5.94, 2.19], "Zr108": [5.53, 8.5, 3.76], "Zr109": [1.43, 6.46, 4.34], "Sn110": [8.77, 4.85, 7.53]}}, "gap_in_hse06_ev": 4.98, "gap_in_r2scan_ev": 3.8, "levels": [{"charges": "+1/0", "above_valence_edge_in_hse06_ev": 3.34, "below_conduction_edge_in_hse06_ev": 1.63, "above_valence_edge_in_r2scan_ev": 2.49}, {"charges": "0/−1", "above_valence_edge_in_hse06_ev": 2.79, "below_conduction_edge_in_hse06_ev": 2.19, "above_valence_edge_in_r2scan_ev": 2.03}, {"charges": "+1/−1", "above_valence_edge_in_hse06_ev": 3.06, "below_conduction_edge_in_hse06_ev": 1.91, "above_valence_edge_in_r2scan_ev": 2.26}], "vertical_levels": [{"from_charge": "+1", "to_charge": "0", "above_valence_edge_in_hse06_ev": 4.8, "below_conduction_edge_in_hse06_ev": 0.18}, {"from_charge": "0", "to_charge": "+1", "above_valence_edge_in_hse06_ev": 1.45, "below_conduction_edge_in_hse06_ev": 3.52}, {"from_charge": "0", "to_charge": "−1", "above_valence_edge_in_hse06_ev": 4.27, "below_conduction_edge_in_hse06_ev": 0.7}, {"from_charge": "−1", "to_charge": "0", "above_valence_edge_in_hse06_ev": 1.35, "below_conduction_edge_in_hse06_ev": 3.63}], "u_by_charge_in_hse06_ev": {"0": -0.56}, "states_in_hse06": [{"charge": "+1", "unpaired_electrons": 0, "lowest_of_the_charges_tried_at_fermi_levels": "below 3.06 eV", "formation_energy_in_r2scan_ev": 3.25, "correction_included_in_hse06_ev": 0.28, "bonds_of_the_added_Sn": "O at 1.92, O at 1.93, O at 1.93, O at 1.99 Å", "unpaired_electrons_tried_in_either_method": [0], "starts": {"HSE06": 3, "r²SCAN": 8}, "largest_force_ev_per_angstrom": 0.034, "relaxed_positions_of_atoms_that_moved_over_0.15_angstrom": {"Al13": [1.29, 4.24, 7.23], "Al17": [8.95, 5.29, 4.0], "O23": [5.97, 7.34, 5.41], "O45": [8.88, 6.34, 2.16], "O53": [3.92, 2.18, 9.68], "O54": [10.65, 4.61, 8.35], "O55": [3.18, 3.82, 6.58], "O59": [8.76, 4.36, 5.62], "O60": [2.41, 1.12, 6.24], "O70": [7.16, 0.15, 8.38], "O71": [9.09, 0.25, 10.13], "O74": [8.25, 1.8, 6.76], "O75": [1.97, 3.38, 8.63], "O79": [8.07, 6.67, 7.5], "Zr94": [7.96, 10.6, 6.57], "Zr96": [4.17, 5.09, 5.38], "Zr101": [7.63, 10.04, 0.5], "Sn110": [8.98, 4.9, 7.46]}}, {"charge": "0", "unpaired_electrons": 1, "carriers": "on or beside the defect", "formation_energy_in_r2scan_ev": 5.74, "bonds_of_the_added_Sn": "O at 2.00, O at 2.02, O at 2.07, O at 2.11 Å", "atoms_with_most_spin": [{"atom": "Sn110", "spin": 0.47}, {"atom": "O59", "spin": 0.15, "from_the_added_atom_angstrom": 2.1, "bonds": "Al at 1.78, Sn at 2.11, Zr at 2.13 Å"}, {"atom": "O54", "spin": 0.12, "from_the_added_atom_angstrom": 2.0, "bonds": "Zr at 1.92, Sn at 2.02 Å"}], "other_minima": [{"uncorrected_energy_over_this_in_hse06_ev": 0.06, "unpaired_electrons": 1}], "unpaired_electrons_tried_in_either_method": [1], "starts": {"HSE06": 2, "r²SCAN": 19}, "largest_force_ev_per_angstrom": 0.012, "relaxed_positions_of_atoms_that_moved_over_0.15_angstrom": {"Al4": [2.13, 6.86, -0.01], "Al6": [2.3, 2.51, 5.16], "Al8": [4.33, 3.17, 8.08], "Al13": [1.44, 4.26, 7.18], "O23": [5.92, 7.37, 5.34], "O35": [7.79, 3.9, 8.54], "O37": [1.88, 5.83, 2.28], "O39": [10.77, 4.55, 1.24], "O42": [9.05, 2.84, 10.54], "O43": [3.88, 6.48, 6.88], "O44": [0.44, 7.16, 0.48], "O48": [6.83, 8.98, 6.93], "O50": [0.98, 1.16, 10.33], "O51": [6.39, 2.25, 9.77], "O53": [3.63, 2.18, 9.29], "O54": [9.4, 6.21, 9.34], "O55": [3.21, 3.88, 6.9], "O61": [0.85, 2.91, 6.25], "O62": [5.26, 2.01, 7.18], "O64": [10.66, 5.16, 3.79], "O65": [1.96, 3.07, 1.03], "O66": [2.37, 4.24, 4.43], "O72": [5.1, 4.55, 8.85], "O75": [0.77, 4.13, 8.74], "O77": [2.37, 6.26, 8.79], "O79": [7.75, 6.56, 7.35], "O82": [5.85, 4.21, 4.94], "Zr96": [4.13, 5.08, 5.42], "Zr99": [9.94, 8.04, 9.54], "Zr102": [0.18, 3.07, 10.23], "Zr106": [8.21, 2.43, 1.93], "Sn110": [9.15, 5.08, 7.68]}}, {"charge": "−1", "unpaired_electrons": 0, "carriers": "on or beside the defect", "lowest_of_the_charges_tried_at_fermi_levels": "above 3.06 eV", "formation_energy_in_r2scan_ev": 7.78, "correction_included_in_hse06_ev": -0.01, "bonds_of_the_added_Sn": "O at 2.07, O at 2.12, O at 2.16, O at 2.21 Å", "unpaired_electrons_tried_in_either_method": [0, 2], "starts": {"HSE06": 3, "r²SCAN": 20}, "largest_force_ev_per_angstrom": 0.02, "relaxed_positions_of_atoms_that_moved_over_0.15_angstrom": {"Al3": [7.22, 6.96, 8.95], "Al6": [2.32, 2.56, 5.19], "Al8": [4.19, 3.16, 8.08], "Al13": [1.34, 4.26, 7.18], "O23": [5.94, 7.36, 5.35], "O36": [5.47, 7.35, 8.63], "O37": [1.9, 5.92, 2.2], "O39": [10.82, 4.56, 1.19], "O43": [3.87, 6.48, 6.9], "O44": [0.4, 7.17, 0.44], "O48": [6.85, 9.01, 6.89], "O50": [0.97, 1.14, 10.38], "O51": [6.41, 2.22, 9.81], "O53": [3.64, 2.15, 9.35], "O54": [9.12, 6.34, 9.42], "O55": [3.18, 3.83, 6.78], "O59": [8.62, 4.26, 5.74], "O61": [0.8, 2.91, 6.22], "O62": [5.18, 1.98, 7.25], "O65": [1.97, 3.03, 1.09], "O66": [2.35, 4.27, 4.37], "O67": [6.77, 5.94, 10.34], "O75": [1.32, 3.86, 8.84], "O77": [2.38, 6.3, 8.84], "O79": [7.84, 6.54, 7.31], "O82": [5.83, 4.21, 4.92], "O89": [7.84, 8.5, 9.55], "Zr96": [4.13, 5.11, 5.43], "Zr99": [9.89, 8.1, 9.53], "Zr102": [0.26, 3.06, 10.21], "Sn110": [9.27, 5.04, 7.7]}}]}